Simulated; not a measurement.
{"fragment": "CH3CH2CH2CH", "formula": "C4H8", "face": "ScSi(010)", "about": "Part of a network of reactions for the thermal atomic layer deposition of ScSi on itself. The slab was cut from the crystal at rev-vdW-DF2's lattice (a = 3.975, b = 9.870, c = 3.658 Å), and is 7.6 Å thick, with its lowest 50% of atoms held and Sc and Si outermost. In rev-vdW-DF2 it had the lowest surface energy of 26 endings of 9 low-index faces that aren't polar, each in its smallest cell, at chemical potentials midway between those of the film's equilibria with its two neighbouring solids. In rev-vdW-DF2's tests of this slab with Cl, CO and an adatom, a finer k-mesh than the energies' moved an energy of adsorption by up to 0.01 eV (0.6%), a wider cell (where the site was the same) by 0.007 eV (0.3%), and more held layers by 0.02 eV (1.1%), where the percentages are of those energies' mean size. Its low work function can bring the program's warning of density in the vacuum, but 7.5 Å more vacuum moved the energies of HN(CH₃)₂, CH₃ and Br by at most 0.001 eV (0.1% of their binding).", "method": "Plane-wave PAW DFT. rev-vdW-DF2 made the structures and vibrations, from starts that learned potentials proposed, and r²SCAN+rVV10, optB88-vdW and RPBE are single points on those structures. optB88-vdW is close kin to rev-vdW-DF2, so their agreement shows little, and RPBE has no dispersion, so it binds large fragments too weakly. A star marks what is adsorbed. Each fragment is alone in its cell on a clean face, where a film that grows is crowded and rough. Energies are electronic, with no zero-point energy unless they say so. The slab is Sc32Si32, with its lowest 32 atoms held, in a cell of 1.16 nm² by 25 Å, with a dipole correction. Its k-mesh is 2×2 shifted for structures and 3×3 for energies, which are extrapolated from a Gaussian smearing of 0.2 eV. Each energy had a search for lower electronic states. rev-vdW-DF2's also tested for a magnet, and the other methods have spin only where it found one. Free molecules and solids were relaxed in rev-vdW-DF2 too, in cells and meshes of their own, and each method has one cutoff for them and the slab. Atoms count as bonded within 1.22 times the sum of their covalent radii plus 0.1 Å, and hollows of different stacking aren't told apart. Wavenumbers are with the slab held still, so by the reduced mass the stretch of a bond to one of its atoms is too low, by up to about half where that atom is much the lighter.", "search": "The learned potential PET-MAD relaxed 112 starts, which were made by docking it at random sites. It then tried 64 changes to the lowest. Another learned potential relaxed 144 more starts. DFT relaxed 5 of the proposed structures.", "known_errors": ["Against 9 binding energies of H, O and small molecules on Ru, Rh and Ir, derived from measurements, the mean absolute error was 0.33 eV (29% of the mean size) in rev-vdW-DF2, 0.49 (43%) in r²SCAN+rVV10, 0.33 (29%) in optB88-vdW and 0.29 (25%) in RPBE. In rev-vdW-DF2, all of them were too strong. RPBE's error is mostly that of NH₃ and two alkanes, which it binds too weakly or not at all. In rev-vdW-DF2, 7 differences between them of over 0.2 eV (0.61 on average) were 25% off, and 100% had the right sign. So rev-vdW-DF2 missed our pass mark (0.2 eV and 25%, with differences under 50% off and 85% right in sign). Trends between faces are barely tested. No measured case had a halogen, a precursor or a large ligand, or was on Mo or a compound.", "A random 75 early fragments were searched again, about three times as hard and from another seed. In rev-vdW-DF2 that found a state over 0.1 eV lower (3% of a mean formation energy) in 6 of them, by at most 0.8 eV. The larger ones among them had had about 50 to 65 starts on PET-MAD, where later ones have 112."], "first_starts_that_became_something_else_on_PET-MAD": {"CH3CH2CHCH2*": 1}, "formation_energy_eV": {"reaction": "4 CH4(g) → CH3CH2CH2CH* + 4 H2(g)", "rev-vdW-DF2": 2.86, "r²SCAN+rVV10": 3.2, "optB88-vdW": 2.8, "RPBE": 4.23, "range": "1.43 eV, 44% of their mean size (0.40 eV without RPBE)", "signs": "agree"}, "in_rev-vdW-DF2": {"bonded": "C to 2 Sc and 1 Si; C to 1 Sc; H to 1 Sc", "bonds_to_the_slab_Å": {"C1–Si(s)": [1.95], "C1–Sc(s)": [2.44, 2.44], "C9–Sc(s)": [2.78], "H10–Sc(s)": [2.28]}, "own_bonds_Å": {"C1–C3": 1.53, "C3–C6": 1.54, "C6–C9": 1.53}, "bader_charge_e": -1.36, "bader_charges_e": {"C1": -1.14, "C3": 0.07, "C6": 0.06, "C9": -0.04}, "work_function_eV": {"clean": 2.93, "with_it": 2.82}, "d_band_centre_of_the_bonded_atoms_when_clean_eV": 1.38, "largest_move_of_a_slab_atom_Å": 0.12, "wavenumbers_cm-1": "70 96 116 151 185 245 306 334 360 384 505 763 802 870 956 998 1048 1065 1154 1238 1248 1288 1312 1319 1373 1424 1427 1512 2712 2766 2789 2864 2883 2917 2951 2997", "poses_and_their_eV_above_it_on_the_structures_mesh": [["C to 2 Sc and 1 Si; C to 1 Sc; H to 1 Sc", 0.0], ["C to 2 Sc and 1 Si; H to 1 Sc (×2); C to 1 Sc", 0.05], ["C to 2 Sc and 1 Si; H to 1 Sc (×2); C to 1 Sc", 0.09], ["C to 2 Sc and 1 Si; H to 1 Sc", 0.11]], "structure_Å": "C1 0.00 0.00 1.30; H2 -0.83 -0.71 1.56; C3 0.79 0.41 2.54; H4 1.82 0.73 2.25; H5 0.94 -0.47 3.20; C6 0.22 1.53 3.43; H7 0.83 1.60 4.34; H8 -0.80 1.26 3.75; C9 0.18 2.90 2.75; H10 -0.63 2.92 1.99; H11 -0.06 3.71 3.45; H12 1.17 3.14 2.31; Si(s) 0.63 0.71 -0.41; Sc(s) -2.02 0.65 0.08; Sc(s) 0.79 -1.95 0.06; Sc(s) 0.42 3.38 0.02"}, "run_times": ["a search for a fragment's poses with the learned potential PET-MAD (76 atoms): 491 s on 16 vCPUs (AMD EPYC).", "relaxations with a learned potential, and not DFT (76 atoms): 30 s on one shared H100.", "rev-vdW-DF2 relaxation of a slab, 6 runs (64 to 76 atoms): 66 to 182 s each on 16 vCPUs (AMD EPYC, Intel Xeon).", "rev-vdW-DF2 single point on a slab, with a search for lower electronic states, 3 runs (64 to 76 atoms): 26 to 303 s each on 16 vCPUs (AMD EPYC, Intel Xeon).", "r²SCAN+rVV10 single point on a slab, with a search for lower electronic states, 2 runs (64 to 76 atoms): 99 to 221 s each on 16 vCPUs (AMD EPYC, Intel Xeon).", "optB88-vdW single point on a slab, with a search for lower electronic states, 2 runs (64 to 76 atoms): 34 to 87 s each on 16 vCPUs (AMD EPYC, Intel Xeon).", "RPBE single point on a slab, with a search for lower electronic states, 2 runs (64 to 76 atoms): 48 to 101 s each on 16 vCPUs (Intel Xeon).", "rev-vdW-DF2 force constants of an adsorbate by finite differences in the DFT code, 2 runs (76 atoms): 431 to 590 s each on 16 vCPUs (AMD EPYC)."]}